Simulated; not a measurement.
{"material": "amorphous Al₀.₉Sr₀.₁O₁.₄₅ on GaN", "family": "amorphous insulators on GaN and silicon carbide", "design": {"channel": "GaN", "host": "Al", "guest": "Sr", "share": 0.1, "nitrogen": 0}, "what": "one cell of amorphous Al₀.₉Sr₀.₁O₁.₄₅", "formula": "Al44Sr5O71", "method": "Quenched from the melt with the learned potential PET-MAD, which also gave the vibrations, and relaxed with its cell in r²SCAN (our DFT code). The gap with vibrations is from one snapshot, so its difference from the gap at rest is noisy. A gap is at Γ. It passes over one filled level for every 20 anions, and up to as many empty ones that are spread over fewer than ten atoms. Our DFT code is version 0.2.0, and VASP is version 6.6.1, in our patched build r10. PET-MAD gives forces in two ways, as the gradient of its energy and by a quicker direct prediction, which needn't agree with it. This cell was quenched with the gradient, and the glasses in the method's own check against measurements with the direct forces. The optical permittivity is from r²SCAN in VASP.", "check_against_measurements": {"summary": "Barriers for holes were compared with 18 photoemission values from three groups, mostly of simple oxides on GaN. A change of insulator within one group's values was 0.63 eV off, against 1.03 eV for predicting no change, but among the metal oxides alone it was hardly better than predicting no change. Barriers for electrons failed the same check (1.6 eV off, no better than no change), and oxynitrides, the interface's own dipole and the other properties are unchecked.", "properties": {"barrier for holes": {"bar": "missed, with an error in a change of 0.63 eV, where 0.5 was allowed and predicting no change gives 1.03", "least_change_taken_as_resolved": "0.65 eV"}}, "failed": {"barrier for electrons": "an error in a change of 1.63 eV, against a bar of 0.50 and 1.60 for predicting no change"}}, "known_limit": "Against 12 measured cases on GaN and SiC, ten of this method's conduction edges were within about 0.8 eV, as often high as low. MgO's was about 3 eV too low, and that of an oxide of Al and Ti 1.5 eV too high. So a change in the barrier for electrons between insulators was no better than predicting none.", "caveats": ["By our own rule, a cell is partly crystallised if its cations' strongest Bragg peak is over half a perfect crystal's. Glassy ones have 0.15 to 0.4 of it, and some lie between.", "The hybrid's gaps of these glasses can miss those of real films by about 2 eV either way. Silica's is 9.9 eV against a measured 8.9 (Afanas'ev and Stesmans, 2000), and MgO's barriers on GaN are 2.3 eV for holes and 0.1 for electrons, against a measured 1.2 and 2.8 (Supardan and colleagues, 2019)."], "quench_ps": 13.8, "partly_crystallised": false, "density_g_cm3": 2.871, "optical_permittivity_zz": 2.527, "gap_ev": {"r2scan": 4.219, "hse06": 5.261, "dielectric_dependent_pbe0": 7.432, "dielectric_dependent_pbe0_with_vibrations": 7.314}, "cations": {"Al": {"anions_around": 4.205, "median_bond_angstrom": 1.783}, "Sr": {"anions_around": 6.8, "median_bond_angstrom": 2.725}}, "largest_force_left_ev_angstrom": 0.066, "structure_from_learned_potential": {"lattice_angstrom": [[11.704, 0.0, 0.0], [0.0, 11.704, 0.0], [0.0, 0.0, 11.704]], "sites_fractional": [["Sr", 0.3514, 0.0774, 0.962], ["Al", 0.9012, 0.2302, 0.169], ["Al", 0.401, 0.3243, 0.7529], ["Al", 0.9741, 0.5844, 0.8535], ["Al", 0.5661, 0.9515, 0.1213], ["O", 0.9544, 0.1024, 0.1242], ["O", 0.1383, 0.3057, 0.2194], ["O", 0.8454, 0.2281, 0.7144], ["O", 0.9298, 0.2899, 0.3125], ["Al", 0.0294, 0.6288, 0.2341], ["O", 0.1104, 0.5067, 0.6302], ["Al", 0.2345, 0.4265, 0.2108], ["O", 0.3866, 0.5561, 0.9094], ["O", 0.7847, 0.0275, 0.841], ["Al", 0.2429, 0.4797, 0.5829], ["Al", 0.6283, 0.2001, 0.1545], ["O", 0.732, 0.0003, 0.085], ["Al", 0.4062, 0.3224, 0.5062], ["O", 0.1785, 0.8893, 0.4551], ["Al", 0.0199, 0.6151, 0.6046], ["O", 0.913, 0.5273, 0.2603], ["O", 0.3289, 0.3033, 0.8854], ["O", 0.3238, 0.5796, 0.511], ["O", 0.7435, 0.3585, 0.9045], ["O", 0.1629, 0.9649, 0.8962], ["O", 0.0582, 0.6761, 0.096], ["Al", 0.2522, 0.8681, 0.7922], ["O", 0.569, 0.3343, 0.203], ["Al", 0.7458, 0.7898, 0.2218], ["O", 0.4115, 0.9478, 0.1384], ["O", 0.9752, 0.9094, 0.0483], ["O", 0.3824, 0.9334, 0.8226], ["Al", 0.6029, 0.3134, 0.9144], ["O", 0.5108, 0.4331, 0.5333], ["O", 0.1691, 0.1878, 0.7326], ["O", 0.5595, 0.9809, 0.963], ["O", 0.8053, 0.7461, 0.0866], ["O", 0.505, 0.7575, 0.952], ["Al", 0.3968, 0.053, 0.2444], ["Al", 0.4368, 0.2991, 0.2682], ["O", 0.1145, 0.5497, 0.9024], ["O", 0.1817, 0.0988, 0.512], ["Al", 0.5121, 0.874, 0.8627], ["Al", 0.0606, 0.035, 0.0009], ["Al", 0.3657, 0.4205, 0.97], ["Sr", 0.8574, 0.8309, 0.7259], ["Al", 0.2538, 0.0081, 0.4112], ["Al", 0.8177, 0.3588, 0.7694], ["Al", 0.8463, 0.4318, 0.9926], ["O", 0.0157, 0.7315, 0.3313], ["O", 0.5555, 0.0851, 0.2176], ["O", 0.6965, 0.643, 0.8571], ["O", 0.8409, 0.9034, 0.2625], ["Al", 0.661, 0.3997, 0.5313], ["O", 0.7226, 0.5143, 0.4594], ["O", 0.6058, 0.8331, 0.2048], ["Al", 0.8708, 0.9776, 0.1354], ["Al", 0.007, 0.4018, 0.2412], ["O", 0.4918, 0.6278, 0.69], ["O", 0.797, 0.0901, 0.4084], ["O", 0.1673, 0.1324, 0.0492], ["O", 0.8865, 0.5765, 0.9811], ["Al", 0.7982, 0.2293, 0.3678], ["Al", 0.8318, 0.5743, 0.3763], ["O", 0.1198, 0.5113, 0.2517], ["Al", 0.1118, 0.0531, 0.7774], ["Al", 0.4245, 0.6581, 0.0187], ["O", 0.932, 0.4214, 0.8491], ["O", 0.7129, 0.6859, 0.6133], ["O", 0.715, 0.8848, 0.4753], ["O", 0.5098, 0.392, 0.0047], ["Sr", 0.1117, 0.3244, 0.8893], ["O", 0.7431, 0.4344, 0.6593], ["Al", 0.1805, 0.6057, 0.0226], ["O", 0.9682, 0.743, 0.8744], ["Al", 0.8925, 0.1071, 0.7764], ["Al", 0.954, 0.7598, 0.0199], ["O", 0.9159, 0.5789, 0.5], ["Sr", 0.5887, 0.0729, 0.4651], ["Sr", 0.4218, 0.7491, 0.2717], ["O", 0.9852, 0.022, 0.6859], ["O", 0.25, 0.4542, 0.0631], ["Al", 0.8351, 0.9501, 0.4096], ["O", 0.7612, 0.2163, 0.2147], ["Al", 0.0884, 0.9773, 0.5689], ["Al", 0.4672, 0.5885, 0.5408], ["O", 0.532, 0.6915, 0.4524], ["Al", 0.6707, 0.7416, 0.472], ["O", 0.7142, 0.5032, 0.0749], ["Al", 0.6185, 0.6967, 0.7429], ["O", 0.4022, 0.9917, 0.3864], ["O", 0.1842, 0.9498, 0.6845], ["O", 0.9109, 0.6024, 0.7117], ["O", 0.4991, 0.5917, 0.134], ["Al", 0.6908, 0.0525, 0.9501], ["O", 0.3326, 0.4589, 0.7098], ["O", 0.4523, 0.2325, 0.3996], ["Al", 0.5761, 0.4666, 0.12], ["O", 0.3586, 0.4208, 0.2845], ["O", 0.3605, 0.1995, 0.1791], ["O", 0.9364, 0.3568, 0.0958], ["O", 0.7536, 0.6991, 0.3433], ["Al", 0.2326, 0.209, 0.6006], ["O", 0.2522, 0.3415, 0.5176], ["O", 0.2309, 0.0596, 0.2731], ["Al", 0.0545, 0.8072, 0.4462], ["O", 0.6927, 0.2777, 0.4582], ["O", 0.61, 0.844, 0.7545], ["Al", 0.8038, 0.5629, 0.606], ["O", 0.9697, 0.9335, 0.472], ["O", 0.2912, 0.6881, 0.079], ["O", 0.0412, 0.7583, 0.586], ["Al", 0.7457, 0.6332, 0.9949], ["O", 0.0053, 0.1173, 0.8817], ["Al", 0.205, 0.1757, 0.1846], ["Al", 0.3593, 0.6038, 0.7684], ["O", 0.6323, 0.1894, 0.0013], ["O", 0.3849, 0.2309, 0.6319], ["O", 0.2732, 0.7227, 0.7781], ["O", 0.5434, 0.3072, 0.7828]]}, "structure_after_r2scan": {"lattice_angstrom": [[11.726, 0.073, 0.031], [0.073, 11.796, 0.11], [0.031, 0.11, 11.547]], "sites_fractional": [["Sr", 0.352, 0.0792, 0.9568], ["Al", 0.9027, 0.2283, 0.1727], ["Al", 0.4014, 0.3271, 0.7519], ["Al", 0.9741, 0.5848, 0.8553], ["Al", 0.5665, 0.9532, 0.12], ["O", 0.9561, 0.1011, 0.127], ["O", 0.1381, 0.3041, 0.2208], ["O", 0.86, 0.2357, 0.7148], ["O", 0.928, 0.2878, 0.3166], ["Al", 0.0301, 0.6267, 0.2373], ["O", 0.1097, 0.5078, 0.6238], ["Al", 0.2333, 0.4238, 0.2151], ["O", 0.3858, 0.5562, 0.9093], ["O", 0.7807, 0.0325, 0.8317], ["Al", 0.2431, 0.4821, 0.5791], ["Al", 0.6298, 0.1985, 0.1533], ["O", 0.7337, 0.0014, 0.0818], ["Al", 0.4066, 0.3236, 0.5036], ["O", 0.1774, 0.8929, 0.4564], ["Al", 0.0162, 0.6145, 0.6019], ["O", 0.9126, 0.5273, 0.2607], ["O", 0.3305, 0.3057, 0.8871], ["O", 0.3244, 0.5822, 0.507], ["O", 0.7452, 0.3571, 0.907], ["O", 0.1657, 0.9642, 0.899], ["O", 0.0582, 0.6742, 0.0962], ["Al", 0.2542, 0.8695, 0.7927], ["O", 0.5692, 0.3313, 0.2022], ["Al", 0.7464, 0.7919, 0.2218], ["O", 0.4124, 0.9506, 0.1364], ["O", 0.9766, 0.9092, 0.0493], ["O", 0.3836, 0.9358, 0.8182], ["Al", 0.6039, 0.3149, 0.912], ["O", 0.5092, 0.4328, 0.5328], ["O", 0.1709, 0.186, 0.7353], ["O", 0.5607, 0.9806, 0.9595], ["O", 0.8066, 0.7461, 0.0871], ["O", 0.5011, 0.7586, 0.9525], ["Al", 0.3973, 0.0531, 0.2432], ["Al", 0.4371, 0.2957, 0.2669], ["O", 0.1155, 0.5505, 0.901], ["O", 0.1836, 0.1015, 0.5119], ["Al", 0.5119, 0.8743, 0.8613], ["Al", 0.0632, 0.0338, 0.0037], ["Al", 0.366, 0.4211, 0.9713], ["Sr", 0.8551, 0.8309, 0.7211], ["Al", 0.256, 0.0088, 0.4131], ["Al", 0.8229, 0.3611, 0.7719], ["Al", 0.8464, 0.4317, 0.9948], ["O", 0.0236, 0.7313, 0.3317], ["O", 0.5559, 0.0841, 0.2157], ["O", 0.6958, 0.6428, 0.8597], ["O", 0.8397, 0.9035, 0.2628], ["Al", 0.6598, 0.3984, 0.535], ["O", 0.7196, 0.5118, 0.4597], ["O", 0.6064, 0.8344, 0.204], ["Al", 0.8715, 0.9791, 0.1347], ["Al", 0.0051, 0.4, 0.2438], ["O", 0.4914, 0.6272, 0.6891], ["O", 0.7935, 0.0887, 0.4114], ["O", 0.1671, 0.1344, 0.0471], ["O", 0.8865, 0.5747, 0.9838], ["Al", 0.7959, 0.228, 0.3722], ["Al", 0.8273, 0.5718, 0.3755], ["O", 0.1183, 0.5072, 0.2571], ["Al", 0.1121, 0.0521, 0.7776], ["Al", 0.4226, 0.6569, 0.0176], ["O", 0.9339, 0.422, 0.8529], ["O", 0.7111, 0.6842, 0.6135], ["O", 0.7154, 0.8829, 0.4765], ["O", 0.5114, 0.394, 0.0026], ["Sr", 0.1122, 0.322, 0.8919], ["O", 0.7421, 0.4345, 0.663], ["Al", 0.1805, 0.6049, 0.0219], ["O", 0.9646, 0.7429, 0.8738], ["Al", 0.8943, 0.1087, 0.7738], ["Al", 0.9549, 0.7614, 0.0207], ["O", 0.912, 0.5781, 0.499], ["Sr", 0.5849, 0.07, 0.4682], ["Sr", 0.422, 0.7507, 0.2688], ["O", 0.9864, 0.0259, 0.6827], ["O", 0.2505, 0.4549, 0.0656], ["Al", 0.8335, 0.9502, 0.4103], ["O", 0.7617, 0.214, 0.2154], ["Al", 0.0879, 0.9808, 0.5669], ["Al", 0.4673, 0.5886, 0.5384], ["O", 0.5319, 0.6926, 0.4502], ["Al", 0.6691, 0.7424, 0.4717], ["O", 0.7148, 0.5016, 0.0777], ["Al", 0.6168, 0.6954, 0.7437], ["O", 0.4034, 0.9911, 0.3872], ["O", 0.1825, 0.9491, 0.6843], ["O", 0.9093, 0.6003, 0.7126], ["O", 0.4976, 0.5892, 0.1344], ["Al", 0.6897, 0.0539, 0.9454], ["O", 0.3319, 0.4613, 0.7086], ["O", 0.4529, 0.2295, 0.4008], ["Al", 0.5761, 0.4653, 0.1199], ["O", 0.3578, 0.4157, 0.2884], ["O", 0.3608, 0.1999, 0.177], ["O", 0.9375, 0.3551, 0.0983], ["O", 0.7532, 0.6992, 0.3434], ["Al", 0.2331, 0.2106, 0.6007], ["O", 0.2527, 0.344, 0.5165], ["O", 0.2325, 0.0595, 0.2722], ["Al", 0.0557, 0.81, 0.4459], ["O", 0.6909, 0.2767, 0.4634], ["O", 0.6095, 0.8419, 0.7526], ["Al", 0.8016, 0.5617, 0.6074], ["O", 0.9693, 0.9353, 0.4708], ["O", 0.2893, 0.6866, 0.0783], ["O", 0.0364, 0.7569, 0.5856], ["Al", 0.7476, 0.6327, 0.9983], ["O", 0.004, 0.1127, 0.8825], ["Al", 0.2056, 0.1763, 0.1834], ["Al", 0.3579, 0.6048, 0.7667], ["O", 0.6304, 0.1887, 0.9982], ["O", 0.3843, 0.2329, 0.6334], ["O", 0.2754, 0.7254, 0.7788], ["O", 0.5445, 0.3084, 0.7791]]}, "run_times": ["r²SCAN and HSE06 on the channel's crystal in our DFT code (4 atoms): 11 s on 16 vCPUs (Intel Xeon).", "melt and quench of the insulator on the channel with PET-MAD, 10 runs (302 atoms): 867 to 3,947 s each on 16 vCPUs (AMD EPYC, Intel Xeon).", "r²SCAN relaxation of the stack in our DFT code, 10 runs (392 atoms): 369 to 1,184 s each on 16 vCPUs (Intel Xeon).", "melt, quench and vibrations of the glass with PET-MAD, on its energy's gradient, 6 runs (120 atoms): 3,683 to 3,813 s each on 4 vCPUs (AMD EPYC).", "r²SCAN relaxation of the glass in our DFT code, 6 runs (120 atoms): 91 to 469 s each on 16 vCPUs (AMD EPYC, Intel Xeon).", "levels of the glass in our DFT code, once with HSE06 and twice with dielectric-dependent PBE0, 6 runs (120 atoms): 153 to 472 s each on 16 vCPUs (AMD EPYC, Intel Xeon)."]}